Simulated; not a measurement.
{"formula": "MoN2", "space_group": "P-6m2", "property": "surface energy and band edges", "of": {"face": "(0 0 0 1)", "termination": "N, with Mo at 1.24 Å beneath it as cut"}, "method": {"name": "r²SCAN on a slab, with HSE06 for the band edges that are marked so", "program": "dft", "known_error": "In our tests on ten faces, ionisation energies were on average 0.4 eV off in HSE06 and 0.8 in r²SCAN, and up to 1.1 and 1.7 too low (MgO), and seven faces' affinities 0.3 and 0.4 eV off on average, and up to 0.9 and 1.2; the surface energy is untested."}, "notes": ["The band edges given are the crystal's own.", "Broken N–N bonds may be left dangling, and a face that rebonds can have a far lower energy and other band edges.", "The surface stress is rough: in our test on one face of a metal, it went from 0.8 to 1.9 N/m with the mesh and the thickness.", "The cut breaks 13.7 N–N (1.39 Å) bonds per nm², for the two new faces together.", "The slab is bare and stoichiometric. A learned potential (PET-OMat) chose its cut and starting positions, from which r²SCAN relaxed it, with its middle held. A reconstruction may have been missed."], "caution": "Some of these results are doubtful; see the notes after them.", "structure": {"cell": {"a": 2.906, "c": 3.876}, "sites": [["Mo", "1a", 0, 0, 0], ["N", "2h", "1/3", "2/3", 0.3205]], "relaxed_in": "r²SCAN", "starting_structure": "a calculated one from the Open Quantum Materials Database", "slab": {"atoms": 18, "thickness_A": 23.3, "surface_cell": {"a": 2.91, "b": 2.91, "gamma": 120.0}}}, "values": {"surface_energy_J_per_m2": 2.05, "ionisation_energy_eV": 6.65, "electron_affinity_eV": 5.61, "ionisation_energy_hse06_eV": 6.87, "electron_affinity_hse06_eV": 5.62, "work_function_eV": 6.74, "gap_at_face_eV": 0.0, "tensile_surface_stress_averaged_over_directions_N_per_m": -4.2, "outer_atoms_move_out_from_slab_middle_A": {"N": -0.15}}, "ground_state": {"method": "r²SCAN", "program": "dft", "energy_above_hull_meV_per_atom": 41, "magnetic_order": "none"}, "notes_on_the_results": {"notes": ["The face has states of its own at the Fermi level. Moments or a larger reconstruction could open a gap and lower the energy.", "HSE06 was run on a mesh that is coarse for a slab with no gap, so its band edges are less sure.", "The remaining notes are on the crystal's structure and ground state.", "Another structure of this formula, one built by analogy in space group P6_3/mmc, lies 10 meV per atom below the crystal.", "At its size, the gap in r²SCAN is typically 20 to 40% too narrow, by our tests, and can be under half the real one."]}, "run_times": {"this_property": ["The learned potential PET-OMat, first guess at the structure, which DFT may not use (3 atoms): 7 s on 4 vCPUs (Intel Xeon).", "The learned potential PET-OMat, screening and relaxations of candidate slabs, 3 runs (at most 128 atoms): from 28 s (1 face) to 3.5 min (12 faces) on 16 vCPUs, summing to 4.9 min.", "r²SCAN relaxation in a fixed cell, 2 runs (12 atoms, cell with vacuum): 6 s (36 k-points, 5 steps) and 17 s (169 k-points, 3 steps) on 4 vCPUs (Intel Xeon).", "r²SCAN single point, 3 runs: from 5 s (3 atoms, 6,137 k-points) to 36 s (3 atoms, 7,353 k-points) on 4 vCPUs, summing to 76 s.", "r²SCAN relaxation in a fixed cell, 6 runs (cell with vacuum): from 10 s (18 atoms, 169 k-points, 2 steps) to 62 s (42 atoms, 78 k-points, 5 steps) on 16 vCPUs (AMD EPYC), summing to 2.7 min.", "r²SCAN relaxation in a fixed cell (18 atoms, 30 k-points, cell with vacuum, 5 steps): 24 s on 4 vCPUs (AMD EPYC).", "r²SCAN single point, 8 runs: from 5 s (3 atoms, 420 k-points) to 30 s (30 atoms, 28 k-points, cell with vacuum) on 4 vCPUs (AMD EPYC), summing to 2.3 min.", "r²SCAN single point, 7 runs (cell with vacuum): from 17 s (18 atoms, 266 k-points) to 75 s (42 atoms, 171 k-points) on 16 vCPUs (AMD EPYC), summing to 4.4 min.", "HSE06 single point with band energies (3 atoms, 567 k-points, bands at 3 k-points): 7 s on 16 vCPUs (Intel Xeon 6975P-C).", "r²SCAN single point with band energies, 2 runs (3 atoms, bands at 1 k-point): 4 s (567 k-points) and 4 s (294 k-points) on 4 vCPUs (AMD EPYC).", "HSE06 single point, 3 runs (cell with vacuum): from 14 s (12 atoms, 49 k-points) to 71 s (30 atoms, 28 k-points) on 16 vCPUs (AMD EPYC), summing to 1.9 min.", "Together these used 4.1 vCPU-hours.", "These runs were for 3 cuts of its faces together."]}}